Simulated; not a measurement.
{"property": "XPS core-level shifts at a defect", "host": "β-Ga₂O₃", "formula": "Ga2O3", "space_group": "C2/m", "defect": "N on a site of O", "symbol": "N_O(+1)", "charge": 1, "series": ["Core-level shifts of N in β-Ga₂O₃", "Core-level shifts of the host's atoms around a guest on a site of O in β-Ga₂O₃"], "method": "Every value is calculated by DFT, and not measured, in the plane-wave PAW program VASP 6.6.1. The cell has 170 sites, on a lattice from r²SCAN in our DFT code, with one mean-value k-point, a cutoff of 410 eV, a finer grid for the density than usual and the PAW files Ga_d_GW, N and O. The start is the lowest state of this charge in an earlier search of many sites, shapes and spins, in r²SCAN and HSE06. Its relaxation is in the meta-GGA r²SCAN, as a closed shell. That state's bonds, charges and core levels are used to choose at most three atoms, within 5.5 Å of the defect. On that structure, r²SCAN, the screened hybrid HSE06 and the GGA PBEsol give each one's binding energy as the difference of two total energies (ΔSCF), without and with a whole core hole. Its electron leaves the cell, the valence electrons relax, and the atoms and the other core electrons are held. The hole has no spin, and there is no spin–orbit coupling. Such an energy holds a constant of the PAW file, so only its shift is given, from a reference in the same supercell. Our own code aligns each cell with the perfect one by its far atoms' core levels, and takes out the potential of a charged defect's images, as Kumagai and Oba's point charges (Phys. Rev. B 89, 195205) in the crystal's calculated static permittivity. Bader charges are from critic2, with the smooth valence density summed in the whole density's basins, so they can differ from all-electron ones. The warm-ups start from neutral atoms' density, which in a charged cell draws a harmless warning from VASP's mixer (BRMIX).", "definitions": "A positive shift is to a higher binding energy. It's that between two peaks of one sample, with one Fermi level, in the limit of few defects. A defect that moves the Fermi level also moves all the peaks together, which isn't counted. A charged defect's own potential is counted, with no screening by free carriers or by a nearby defect of the other sign. The initial-state part is from the Kohn–Sham core level in the ground state, and the screening part is the rest, which is negative where the electrons screen the hole better than at the reference. The final state is the one that an SCF with a closed shell reached, and there are no satellites, widths or intensities. Few atoms lie beside a dilute defect, so a shift doesn't show that its peak could be seen. A small v is a vacancy.", "lab_check": "This method missed its lab check, whose mark was a mean miss of 25%. On 36 shifts of a host's atom with one or two known bonds changed, r²SCAN's mean miss was 0.63 eV, or 56% of the measured shifts' mean size (59% in HSE06 and 52% in PBEsol). Of the 34 that were measured at 0.3 eV or more, it gave 33 the right sign and 1 almost no shift, but it gave the smaller shift of Si–H in silicon the wrong sign. All are lines of O, C, Si, Ge or As, so no metal's line was checked, and none was measured at a lone defect in a bulk crystal. They are of the same bond at a surface, at an interface or in a film, where its strain, screening and charge differ. Our shift was too large in 13 of the 14 where our defect was charged (mostly O–H), and too small in 15 of the 22 where it was neutral. On 6 shifts between two forms of a guest, mostly in heavily doped or implanted samples, r²SCAN's mean miss was 2.55 eV (89%), with every sign right. Most of that miss is from two shifts in SiO₂ between forms of opposite charge, which it made about 2.5 times too large.", "known_error": "In our tests in r²SCAN, a cell about twice as large moved 35 shifts at 16 charged defects by a mean 0.02 eV (1.5% of their mean size) and at most 0.08, and 12 shifts at 6 neutral ones by a mean 0.04 eV (6%) and at most 0.15, at a deep defect in silicon. A cutoff of 600 eV with harder PAW files for the light elements moved 20 shifts by a mean 0.01 eV (0.7%). Like atoms' core levels in the perfect cells differ by up to 0.04 eV, and mostly by under 0.01, so a shift of under 0.1 eV means little. Searching 61 defects again, with three times the random moves, found a lower state at 7 of their 183 stable charges (4%).", "lines": [{"line": "N 1s", "atom": "N1", "which": "the defect's own N", "neighbours_in_r²SCAN": "1 O at 1.56 Å and 3 Ga at 1.96 to 2.04 Å", "Bader_charge_in_r²SCAN_e": -0.88, "against": "the line of N_O(-1) in the same crystal", "shift_eV": {"r²SCAN": 4.08, "HSE06": 4.22, "PBEsol": 3.84}, "agreement_between_methods": "The three methods agree on the sign. They span 0.38 eV, or 9% of their mean size.", "parts_in_r²SCAN_eV": {"initial_state": 3.94, "screening": 0.14}, "alignment_and_images_included_in_r²SCAN_eV": 0.6, "reference_sites_in_r²SCAN": [{"neighbours": "4 Ga at 1.85 to 1.97 Å", "Bader_charge_e": -1.59}]}, {"line": "Ga 2p", "atom": "Ga4", "which": "the Ga whose bonds the defect changes most, or one of several such, which is on or near a site of its own, 2.0 Å from the nearest part of the defect", "neighbours_in_r²SCAN": "3 O at 1.83 to 1.87 Å and 1 N at 1.96 Å", "Bader_charge_in_r²SCAN_e": 1.84, "against": "the line of Ga on the same kind of site in the perfect crystal", "shift_eV": {"r²SCAN": 0.4, "HSE06": 0.42, "PBEsol": 0.39}, "shift_from_the_mean_line_of_all_its_sites_eV": {"r²SCAN": 0.45, "HSE06": 0.46, "PBEsol": 0.45}, "agreement_between_methods": "The three methods agree on the sign. They span 0.03 eV, or 7% of their mean size.", "parts_in_r²SCAN_eV": {"initial_state": 0.54, "screening": -0.14}, "alignment_and_images_included_in_r²SCAN_eV": 0.3, "reference_sites_in_r²SCAN": [{"is_this_atom's": true, "share": 0.5, "neighbours": "4 O at 1.84 to 1.87 Å", "Bader_charge_e": 1.91, "shift_from_the_mean_eV": 0.04}, {"share": 0.5, "neighbours": "6 O at 1.94 to 2.08 Å", "Bader_charge_e": 2.0, "shift_from_the_mean_eV": -0.04}]}, {"line": "O 1s", "atom": "O2", "which": "the O whose bonds the defect changes most, or one of several such, which is on or near a site of its own, 1.6 Å from the nearest part of the defect", "neighbours_in_r²SCAN": "1 N at 1.56 Å and 3 Ga at 2.02 to 2.23 Å", "Bader_charge_in_r²SCAN_e": -0.92, "against": "the line of O on the same kind of site in the perfect crystal", "shift_eV": {"r²SCAN": 2.58, "HSE06": 2.66, "PBEsol": 2.54}, "shift_from_the_mean_line_of_all_its_sites_eV": {"r²SCAN": 2.7, "HSE06": 2.79, "PBEsol": 2.65}, "agreement_between_methods": "The three methods agree on the sign. They span 0.12 eV, or 5% of their mean size.", "parts_in_r²SCAN_eV": {"initial_state": 3.11, "screening": -0.53}, "alignment_and_images_included_in_r²SCAN_eV": 0.3, "reference_sites_in_r²SCAN": [{"share": 0.33, "neighbours": "4 Ga at 1.87 to 2.08 Å", "Bader_charge_e": -1.31, "shift_from_the_mean_eV": 0.1}, {"is_this_atom's": true, "share": 0.33, "neighbours": "3 Ga at 1.84 to 1.94 Å", "Bader_charge_e": -1.3, "shift_from_the_mean_eV": 0.12}, {"share": 0.33, "neighbours": "3 Ga at 1.84 to 1.94 Å", "Bader_charge_e": -1.3, "shift_from_the_mean_eV": -0.22}]}], "structure_in_r²SCAN": {"shape": "One N lies 0.58 Å from a 3-fold site of O, with 1 O at 1.56 Å and 3 Ga at 1.96 to 2.04 Å. The site of O that holds N is of kind 2 of 3, which has 3 Ga at 1.84 to 1.94 Å in the perfect crystal.", "largest_force_eV_per_Å": 0.03, "triplet_above_the_closed_shell_at_this_structure_and_k_point_eV": 3.52, "nearest_and_most_shifted_atoms": {"columns": "atom, x, y and z (Å from the defect's middle), Bader charge (e), and initial-state shift (eV; Ga 2p, N 1s and O 1s) from its own site in the perfect crystal, or for one of the defect's own atoms from its reference", "rows": ["N1 0.000 0.000 0.000 -0.88 +3.94", "O2 -0.338 0.000 1.520 -0.92 +3.11", "Ga3 -0.928 1.534 -0.787 +1.84 +0.53", "Ga4 -0.925 -1.535 -0.793 +1.84 +0.54", "Ga5 2.033 -0.002 -0.206 +1.95 +0.37", "O6 1.890 1.566 1.175 -1.30 +0.30", "O7 1.893 -1.570 1.167 -1.30 +0.30", "O8 -2.326 -1.533 0.441 -1.30 +0.33", "O9 -2.328 1.535 0.447 -1.30 +0.33", "Ga10 0.547 -1.584 2.405 +1.89 +0.90", "Ga11 0.545 1.587 2.415 +1.89 +0.92", "O12 2.273 1.502 -1.390 -1.30 +0.36", "O13 2.275 -1.506 -1.392 -1.30 +0.35", "O14 0.075 3.057 -0.547 -1.29 +0.25", "Ga15 -2.553 0.001 1.775 +1.98 +0.65", "O16 0.077 -3.059 -0.562 -1.29 +0.24", "O17 0.880 -1.480 4.181 -1.29 +0.53", "O18 0.887 1.490 4.192 -1.28 +0.54"]}, "references": {"N_O(-1)": "One N lies on a 4-fold site of O, with 4 Ga at 1.85 to 1.97 Å. The site of O that holds N is of kind 1 of 3, which has 4 Ga at 1.87 to 2.07 Å in the perfect crystal."}, "primitive_cell_Å": ["0.0000 3.0398 0.0000", "-1.3888 0.0000 5.6410", "6.1283 -1.5199 0.0022"], "supercell_matrix": [[-2, -2, -1], [-4, 1, 0], [1, -1, -2]], "nearest_image_Å": 12.6}, "run_times": ["r²SCAN relaxation in VASP, with core levels and a triplet's single point, 2 runs (170 atoms): 1,252 to 1,278 s each on 16 vCPUs (AMD EPYC, Intel Xeon).", "r²SCAN relaxation of the perfect cell in VASP, with core levels (170 atoms): 1,010 s on 16 vCPUs (AMD EPYC).", "r²SCAN single point in VASP, and its Bader charges in critic2, 3 runs (170 atoms): 441 to 614 s each on 16 vCPUs (AMD EPYC).", "r²SCAN single points without a core hole and with each, in VASP, from a semilocal warm-up, 4 runs (170 atoms): 1,488 to 2,180 s each on 16 vCPUs (AMD EPYC, Intel Xeon).", "HSE06 single point without a core hole, in VASP, from a semilocal warm-up, 3 runs (170 atoms): 2,408 to 3,728 s each on 16 vCPUs (AMD EPYC, Intel Xeon).", "HSE06 single point with a core hole, in VASP, from a semilocal warm-up, 9 runs (170 atoms): 2,048 to 2,964 s each on 16 vCPUs (AMD EPYC, Intel Xeon).", "PBEsol single points without a core hole and with each, in VASP, from a semilocal warm-up, 4 runs (170 atoms): 427 to 1,594 s each on 16 vCPUs (AMD EPYC, Intel Xeon).", "PBEsol single point without a core hole, in VASP, from a semilocal warm-up (170 atoms): 371 s on 16 vCPUs (AMD EPYC)."]}